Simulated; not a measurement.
{"formula": "TaS3", "space_group": "C2/m", "property": "Bader charges", "method": {"name": "r²SCAN+rVV10, with Bader's analysis of the density", "program": "our DFT code", "known_error": "In our tests on over 100 crystals, our DFT code's and VASP's mean charges of an element differed by 0.01 e in the median, and by about 0.3 e at most, in perchlorates, where our DFT code's match a calculation with all the electrons."}, "notes": ["Sites are numbered by element in the order of the structure's list, and are given only where an element's atoms differ by 0.05 e or more.", "A Bader charge is not an oxidation state: in a salt it's usually smaller, and in an alloy it also counts how the atoms share the space.", "Our own script averages the atoms' charges, and gives any maximum of the density on a bond between two like atoms of a non-metal or metalloid to those atoms.", "Electrons between the atoms, as in an electride, count as an atom's unless the density has a maximum there.", "The values leave out spin–orbit coupling."], "structure": {"cell": {"a": 20.053, "b": 3.348, "c": 15.174, "beta": 112.28}, "sites": [["Ta", "4i", 0.151, 0, 0.4506], ["Ta", "4i", 0.1511, 0, 0.9511], ["Ta", "4i", 0.3275, 0, 0.7882], ["S", "4i", 0.1033, 0, 0.269], ["S", "4i", 0.103, 0, 0.085], ["S", "4i", 0.2741, 0, 0.592], ["S", "4i", 0.269, 0, 0.26], ["S", "4i", 0.2738, 0, 0.9315], ["S", "4i", 0.3805, 0, 0.1831], ["S", "4i", 0.3794, 0, 0.4461], ["S", "4i", 0.4493, 0, 0.109], ["S", "4i", 0.45, 0, 0.589]], "relaxed_in": "r²SCAN+rVV10", "starting_structure": "a measured one from the Crystallography Open Database"}, "values": {"mean_charges_e": {"Ta": 2.06, "S": -0.69}, "charges_of_unlike_sites_e": {"Ta1": 2.01, "Ta2": 2.01, "Ta3": 2.15, "S1": -0.87, "S2": -0.87, "S3": -0.95, "S4": -0.82, "S5": -0.95, "S6": -0.4, "S7": -0.39, "S8": -0.44, "S9": -0.48}, "mean_basin_volumes_Å3": {"Ta": 11.6, "S": 22.2}}, "ground_state": {"method": "r²SCAN+rVV10", "program": "our DFT code", "energy_above_hull_meV_per_atom": 0, "magnetic_order": "none"}, "run_times": {"this_property": ["Our DFT code, r²SCAN+rVV10 single point with Bader charges (24 atoms, 225 k-points): 39 s on 16 vCPUs (Intel Xeon)."]}}